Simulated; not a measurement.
{"formula": "Sc2MnSi2", "space_group": "P4/mbm", "property": "plasma frequency and Fermi velocity", "method": {"name": "r²SCAN", "program": "The DFT code and BoltzTraP2 26.3.1", "known_error": "In our tests on 28 metals, its plasma frequencies missed the measured ones by 13% in the median and were mostly too high, most of all in the magnets Fe and FeSn, at 1.7 and 2.6 times the measured."}, "notes": ["BoltzTraP2 interpolated the bands from 1174 irreducible k-points. The sums over the Fermi surface are at 300 K, without spin–orbit coupling. The plasma frequency is Drude's, unscreened. All electrons are taken to have one mean free path λ, which isn't calculated. Correlations that make electrons heavier are left out.", "These are the figures of the magnetic order that is given, and can change much with that order.", "The remaining notes are on the crystal's structure and ground state.", "r²SCAN can give a metal moments that are too large, or that the real one lacks, and can choose the wrong order."], "caution": "The crystal's structure or ground state is in some doubt; see the notes after the results.", "structure": {"cell": {"a": 6.504, "c": 4.058}, "sites": [["Sc", "4g", 0.1718, 0.6718, 0], ["Mn", "2b", 0, 0, 0.5], ["Si", "4h", 0.3678, 0.8678, 0.5]], "relaxed_in": "r²SCAN", "starting_structure": "a calculated one from the Alexandria database"}, "values": {"plasma_frequency_eV": 2.63, "rms_fermi_velocity_1e5_m_per_s": 3.24, "resistivity_times_mean_free_path_1e-16_ohm_m2": 24.5, "lowest_plasma_frequency_eV": 2.62, "highest_plasma_frequency_eV": 2.65, "resistivity_times_mean_free_path_along_best_axis_1e-16_ohm_m2": 22.4, "resistivity_times_mean_free_path_along_worst_axis_1e-16_ohm_m2": 25.6}, "ground_state": {"method": "r²SCAN", "program": "dft", "energy_above_hull_meV_per_atom": 21, "magnetic_order": "antiferromagnetic"}, "notes_on_the_results": {"notes": ["The plasma frequency is 2.62 eV in the ab plane and 2.65 along c, with a root mean square of 2.63. On their own k-mesh, these sums have 0.43 states per eV and atom at the Fermi level.", "The resistivity times λ is 25.6 × 10⁻¹⁶ Ω m² in the ab plane and 22.4 along c, with a harmonic mean of 24.5.", "The remaining notes are on the crystal's structure and ground state.", "Another structure of this formula, one built by analogy with a form of Sc₂FeSi₂, in space group C2/m, lies 20 meV per atom below the crystal."]}, "run_times": {"this_property": ["r²SCAN single point with band energies, 8 runs (10 atoms, 504 k-points, spin-polarised): from 17 s (bands at 63 k-points) to 60 s (bands at 587 k-points) on 16 vCPUs (Intel Xeon), summing to 4.5 min.", "BoltzTraP2, band interpolation and Boltzmann transport, 4 runs (10 atoms, 10 bands): from 4 s (63 irreducible k-points) to 9 s (1,174 irreducible k-points) on 4 vCPUs (Intel Xeon), summing to 21 s.", "Together these used 74 vCPU-minutes."]}}